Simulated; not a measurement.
{"formula": "YbCd", "space_group": "Pm-3m", "property": "surface energy and work function", "of": {"face": "(1 1 1)", "terminations": ["Yb, with Cd at 1.08 Å beneath it as cut", "Cd, with Yb at 1.08 Å beneath it as cut"]}, "method": {"name": "r²SCAN on a slab", "program": "dft", "known_error": "In our r²SCAN tests, work functions were 0.2 eV too low on average and up to 0.7 (37 faces of 16 crystals), and five elements' mean surface energies within 21% of measurement; compounds' are untested."}, "notes": ["The surface stress is rough: in our test on one face of a metal, it went from 0.8 to 1.9 N/m with the mesh and the thickness.", "The cut breaks 24.7 Yb–Cd (3.24 Å), 12.4 Cd–Cd (3.74 Å) and 12.4 Yb–Yb (3.74 Å) bonds per nm², for the two new faces together.", "The slab's two sides differ, so its energy and stress are their means, and any pair of numbers is in the order of the terminations.", "The slab is bare and stoichiometric. A learned potential (PET-OMat) chose its cut and starting positions, from which r²SCAN relaxed it, with its middle held. A reconstruction may have been missed, and no other thickness was tried.", "The values leave out spin–orbit coupling.", "The remaining notes are on the crystal's structure and ground state.", "r²SCAN binds trivalent Yb too weakly, by about 0.6 eV for each Yb atom beyond its usual error, and divalent YbCl₂ by 0.4, in our tests against measurement. It also puts Yb's filled 4f levels too high, which narrows the gap of a compound of divalent Yb or closes it."], "caution": "The crystal's structure or ground state is in some doubt; see the notes after the results.", "values": {"mean_surface_energy_J_per_m2": 0.93, "work_function_eV": [2.63, 3.39], "mean_tensile_surface_stress_averaged_over_directions_N_per_m": 0.3, "outer_atoms_move_out_from_slab_middle_A": [{"Yb": -0.03}, {"Cd": -0.33}]}, "structure": {"cell": {"a": 3.743}, "sites": [["Yb", "1a", 0, 0, 0], ["Cd", "1b", 0.5, 0.5, 0.5]], "relaxed_in": "r²SCAN", "starting_structure": "a calculated one from the Materials Project", "slab": {"atoms": 14, "thickness_A": 15.1, "surface_cell": {"a": 5.29, "b": 5.29, "gamma": 60.0}}}, "ground_state": {"method": "r²SCAN", "program": "dft", "energy_above_hull_meV_per_atom": 0, "magnetic_order": "none"}, "notes_on_the_results": {"notes": ["Another cut of this face gives 0.93 J/m².", "The remaining notes are on the crystal's structure and ground state.", "Spin–orbit coupling takes the ground state's density of states at the Fermi level from 1.05 to 2.10 per eV per atom. So large a change may come from a sharp peak, and is then unreliable."]}, "run_times": {"this_property": ["The learned potential PET-OMat, first guess at the structure, which DFT may not use (2 atoms): 9 s on 4 vCPUs (AMD EPYC).", "The learned potential PET-OMat, screening and relaxations of candidate slabs, 3 runs (at most 112 atoms): from 15 s (1 face) to 46 s (8 faces) on 16 vCPUs, summing to 79 s.", "r²SCAN relaxation in a fixed cell, 4 runs (cell with vacuum): from 17 s (12 atoms, 70 k-points, 4 steps) to 59 s (28 atoms, 28 k-points, 5 steps) on 16 vCPUs (AMD EPYC), summing to 1.9 min.", "r²SCAN relaxation in a fixed cell (8 atoms, 100 k-points, cell with vacuum, 4 steps): 38 s on 4 vCPUs (AMD EPYC).", "r²SCAN single point, 3 runs (cell with vacuum): from 21 s (12 atoms, 165 k-points) to 63 s (28 atoms, 66 k-points) on 16 vCPUs (AMD EPYC), summing to 1.8 min.", "r²SCAN single point, 7 runs: from 12 s (2 atoms, 4,050 k-points) to 78 s (4 atoms, 1,980 k-points) on 4 vCPUs (AMD EPYC), summing to 4.9 min.", "Together these used 1.7 vCPU-hours.", "These runs were for 5 cuts of its faces together."]}}